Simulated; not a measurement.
{"formula": "RhGe2Te2Se2", "space_group": "C2/m", "property": "plasma frequency and Fermi velocity", "method": {"name": "r²SCAN+rVV10", "program": "The DFT code and BoltzTraP2 26.3.1", "known_error": "In our tests on 28 metals, its plasma frequencies missed the measured ones by 13% in the median and were mostly too high, most of all in the magnets Fe and FeSn, at 1.7 and 2.6 times the measured."}, "notes": ["BoltzTraP2 interpolated the bands from 913 irreducible k-points. The sums over the Fermi surface are at 300 K, without spin–orbit coupling. The plasma frequency is Drude's, unscreened. All electrons are taken to have one mean free path λ, which isn't calculated. Correlations that make electrons heavier are left out."], "structure": {"cell": {"a": 11.431, "b": 3.797, "c": 8.654, "beta": 116.2}, "sites": [["Rh", "2a", 0, 0, 0], ["Ge", "4i", 0.2341, 0, 0.1931], ["Te", "4i", 0.4662, 0, 0.1862], ["Se", "4i", 0.1856, 0, 0.6049]], "relaxed_in": "r²SCAN+rVV10", "starting_structure": "a calculated one from the Alexandria database"}, "values": {"plasma_frequency_eV": 2.73, "rms_fermi_velocity_1e5_m_per_s": 4.72, "resistivity_times_mean_free_path_1e-16_ohm_m2": 32.4, "lowest_plasma_frequency_eV": 2.29, "highest_plasma_frequency_eV": 3.32, "resistivity_times_mean_free_path_along_best_axis_1e-16_ohm_m2": 21.8, "resistivity_times_mean_free_path_along_worst_axis_1e-16_ohm_m2": 48.7}, "ground_state": {"method": "r²SCAN+rVV10", "program": "dft", "energy_above_hull_meV_per_atom": 84, "magnetic_order": "none"}, "notes_on_the_results": {"notes": ["The plasma frequency is 3.32 eV along b, 2.48 at 9° from the normal to the ab plane and 2.29 at 9° from a, with a root mean square of 2.73. On their own k-mesh, these sums have 0.31 states per eV and atom at the Fermi level.", "The resistivity times λ is 21.8 × 10⁻¹⁶ Ω m² along b, 38.5 at 5° from c and 48.7 at 5° from the normal to the bc plane, with a harmonic mean of 32.4."]}, "run_times": {"this_property": ["r²SCAN+rVV10 single point with band energies, 5 runs (7 atoms, 288 k-points): from 8 s (bands at 134 k-points) to 16 s (bands at 913 k-points) on 16 vCPUs (AMD EPYC), summing to 60 s.", "BoltzTraP2, band interpolation and Boltzmann transport, 3 runs (7 atoms, 4 bands): from 3 s (134 irreducible k-points) to 5 s (913 irreducible k-points) on 4 vCPUs (Intel Xeon), summing to 11 s.", "Together these used 17 vCPU-minutes."]}}